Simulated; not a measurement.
{"formula": "CoMnO3", "space_group": "R-3", "property": "dielectric response", "method": {"name": "PBEsol+U (U = 3.32 eV on Co and 3.9 eV on Mn) perturbation theory, at 0 K, in its magnetic order", "program": "dft", "known_error": "In our tests of PBEsol on magnetic insulators, nearly all with a U, the electronic permittivity was typically 17% above the measured one (17 crystals, whose mean errors ran from 5 to 40%), and the static one typically 15% off, mostly too high, and at worst by about 43% (19, many measured at room temperature)."}, "notes": ["The indices and the reflectance, at normal incidence, hold well below the gap and above the vibrations, and the polarisability is by Clausius and Mossotti's relation. A single permittivity is a mean over directions, and the single index and the reflectance follow from the mean electronic permittivity. The principal indices are listed lowest first, and the birefringence is their spread.", "Tensors have x along a and y in the plane of a and b, and a Born tensor is that of the atom at its site's listed position, with a row for each direction of the field.", "The listed frequencies are harmonic, at Γ and transverse, with each degenerate set given once. Stability away from Γ wasn't calculated.", "The remaining notes are on the crystal's structure and ground state.", "In our tests on oxides, the gap in r²SCAN with a U missed measured ones by 0.5 eV on average, and was about as often too wide as too narrow.", "r²SCAN+U can choose the wrong magnetic order, or give one to a crystal that really has none."], "caution": "Some of these results are doubtful; see the notes after them.", "values": {"static_permittivity": 16.3, "electronic_permittivity": 9.68, "ionic_permittivity": 6.67, "refractive_index": 3.11, "principal_refractive_indices": [2.861, 3.228, 3.228], "birefringence": 0.367, "reflectance_below_the_gap": 0.264, "electronic_polarisability_Å3_per_formula_unit": 8.53, "static_permittivity_tensor": [[17.0, 0, 0], [0, 17.0, 0], [0, 0, 15.0]], "electronic_permittivity_tensor": [[10.4, 0, 0], [0, 10.4, 0], [0, 0, 8.18]], "born_charges_e": [{"site": "Co", "mean": 2.21, "tensor": [[1.92, 0.28, 0], [-0.28, 1.92, 0], [0, 0, 2.8]]}, {"site": "Mn", "mean": 4.12, "tensor": [[4.93, -0.15, 0], [0.15, 4.93, 0], [0, 0, 2.5]]}, {"site": "O", "mean": -2.11, "tensor": [[-2.56, -0.52, 0.59], [-0.43, -2.0, -0.61], [0.6, -0.19, -1.77]]}], "infrared_active_frequencies_cm-1": [237, 239, 372, 394, 508, 546, 577, 580], "permittivity_that_each_adds": [1.61, 0.19, 0.24, 0.0, 3.35, 0.62, 0.12, 0.53], "other_optical_frequencies_cm-1": [165, 224, 275, 300, 398, 420, 487, 536, 615, 630], "highest_polar_longitudinal_frequency_cm-1": 651}, "structure": {"cell": {"a": 4.942, "c": 13.745}, "sites": [["Co", "6c", 0, 0, 0.139], ["Mn", "6c", 0, 0, 0.3421], ["O", "18f", 0.0167, 0.3729, 0.9229]], "relaxed_in": "r²SCAN+U (U = 2.3 eV on Co and 1.7 eV on Mn)", "starting_structure": "a calculated one from the Materials Project"}, "ground_state": {"method": "r²SCAN+U", "program": "dft", "energy_above_hull_meV_per_atom": 0, "magnetic_order": "ferrimagnetic"}, "notes_on_the_results": {"notes": ["Perturbation theory here doesn't take r²SCAN+U with spin, so the crystal was relaxed again in PBEsol+U, with a U of 3.32 eV on Co and 3.9 eV on Mn. These results are for that crystal, and the structure that is given is the one from which it began. The new cell is 0.8% smaller, and its gap on the k-mesh is 1.09 eV.", "Of the 6.67 that the ions add to the mean permittivity, 3.35 comes from the vibration at 508 cm⁻¹ (kinetic energy 76% O and 24% Mn), 1.61 from that at 237 cm⁻¹ (57% Co and 34% O) and 0.62 from that at 546 cm⁻¹ (93% O). The polar vibrations' mean frequency, weighted by what each adds and taken over inverse squares, is 363 cm⁻¹.", "The lowest optical vibration's kinetic energy is 93% Co, and the highest one's 100% O.", "With so narrow a gap the electronic permittivity can be far off.", "The structure's symmetry forbids piezoelectricity.", "A separate calculation in HSE06, on the structure that is given, gave a mean electronic permittivity of 6.80. HSE06 was usually the nearer to measurement in our tests on magnets, so this record's electronic permittivity and indices may be too high by more than its known error says."]}, "run_times": {"this_property": ["PBEsol+U single point, 5 runs (10 atoms, spin-polarised): from 5 s (4×4×4 k-mesh, light settings) to 28 s (432 k-points) on 4 vCPUs (Intel Xeon), summing to 60 s.", "PBEsol+U search for the lowest filling of the orbitals, 2 runs (10 atoms, 3×3×3 k-mesh, spin-polarised, light settings): 2 to 32 s each on 4 vCPUs (Intel Xeon).", "PBEsol+U relaxation (10 atoms, 100 k-points, spin-polarised, 6 steps): 76 s on 4 vCPUs (Intel Xeon).", "PBEsol+U single point with band energies (10 atoms, 432 k-points, bands at 142 k-points, spin-polarised): 9 s on 16 vCPUs (AMD EPYC).", "PBEsol+U single point with band energies, 2 runs (10 atoms, 432 k-points, spin-polarised): 25 s (bands at 57 k-points) and 48 s (bands at 38 k-points) on 4 vCPUs (Intel Xeon).", "PBEsol+U DFPT Γ-point phonons, permittivity and Born charges with their ground state (10 atoms, 245 k-points, 384-point k-mesh for the field's response in a reduced basis, spin-polarised): 6.9 min on 16 vCPUs (Intel Xeon).", "Together these used 2.1 vCPU-hours."]}}